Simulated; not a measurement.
{"material": "Fm-3m CoSi₂(111) on I4/mmm NbPd₃(112)", "family": "joints between two conductors", "design": {"substrate": "NbPd3", "film": "CoSi2", "fit": 1}, "method": "One abrupt interface between two stoichiometric slabs in vacuum, at 0 K, with the film strained to the substrate. Indices are on the axes of each space group's standard setting. Each crystal was relaxed beforehand in r²SCAN+rVV10 in VASP. The learned potential PET-MAD ranked its faces and endings, and with D3 chose the arrangement, and but for magnetic metals and some other magnets set the film's thinning and inner displacements and each slab's far face, which DFT holds as they are. r²SCAN+rVV10 in our DFT code (PAW, 480 eV, dipole correction) relaxed up to 6 Å on each side of the interface, and the same atoms of each slab alone, for up to three pairs of endings. The values are those of the pair with the highest work of separation less the cost of its two cuts, which is the potential's less what the bare slabs gain in DFT.", "check_against_measurements": {"summary": "The works were compared with published values for 30 pairs. The 6 pairs of solid elements, whose values rest on estimated surface energies, were 0.27 J/m² off (root mean square), but the 24 of a metal on a carbide, nitride or boride, mostly measured as liquid drops and then raised by 28% (the median by which the solid metals' calculated surface energies exceed their liquids' measured surface tensions), were 1.3 J/m² too high on average, and their differences hardly beat predicting none (1.15 against 1.26 J/m²). The work functions of 41 faces, nearly all of elements, were 0.31 eV off, and 0.11 eV too low on average. Works between other compounds, and the distance, are unchecked. About a fifth of the library was added after this comparison: most of its magnets, ordered alloys and semimetals, every crystal of over 24 atoms, and those with Pr, Nd or a noble gas.", "properties": {"work of separation": {"bar": "missed, with an error in a change of 1.18 J/m², against a bar of 0.45 and 1.44 for predicting no change", "least_change_taken_as_resolved": "1.45 J/m²"}, "contact potential": {"bar": "missed, with an error in a change of 0.41 eV, against a bar of 0.30 and 0.82 for predicting no change", "least_change_taken_as_resolved": "0.45 eV"}}}, "warnings": ["Nothing tests how far the two crystals would react in time, or whether this interface could be grown. Other faces, endings or oxygen contents can give very different values."], "substrate": {"formula": "NbPd3", "space_group": "I4/mmm", "lattice_lengths_A": [3.896, 3.896, 7.995], "face": "(112)", "cells_in_the_ending": 1, "outer_planes_before_relaxing": "NbPd₃, NbPd₃ at 2.3 Å", "on_the_relaxed_bare_face": "each element's outermost atom lies at a depth of 0.0 Å for Pd and 0.2 Å for Nb", "bare_work_function_eV": 4.92}, "film": {"formula": "CoSi2", "space_group": "Fm-3m", "lattice_lengths_A": [5.308, 5.308, 5.308], "face": "(111)", "cells_in_the_ending": 1, "outer_planes_before_relaxing": "Si, Co at 0.8 Å, Si at 1.5 Å", "on_the_relaxed_bare_face": "each element's outermost atom lies at a depth of 0.0 Å for Si and 0.7 Å for Co", "note": "The lattice lengths are the unstrained crystal's, and the bare levels the strained film's.", "bare_work_function_eV": 5.23}, "fit": "9 cells of CoSi₂(111) on 4 of NbPd₃(112), with [1-10] along [1-10], in 107.0 Å² and 204 atoms; the film is strained by −0.4% and −2.1% in the plane and +1.1% along its normal", "values": {"work_of_separation_J_per_m2": 3.66, "shortest_distance_across_A": 2.32, "contact_potential_eV": 0.31}, "standard_errors": {}, "definitions": {"work_of_separation_J_per_m2": "The energy to part the interface into two relaxed slabs, with the film still strained.", "shortest_distance_across_A": "The shortest distance between an atom of the substrate and one of the film.", "contact_potential_eV": "The film's work function less the substrate's, on the bare faces that join."}, "search": ["the learned potential PET-MAD, with D3's dispersion, relaxed 32 placings, and has a work of separation of 3.77 J/m² for this one", "NbPd₃ ends, before relaxing and in one cell of its face, in NbPd₃, NbPd₃ at 2.3 Å", "CoSi₂ ends, before relaxing and in one cell of its face, in Si, Co at 0.8 Å, Si at 1.5 Å"], "other_endings": [], "bonding": "shortest distance across 2.32 Å (Si–Pd, the film's atom first); contacts within 1.17 times their covalent radii and 0.7 Å of both atoms' shortest: Si–Pd 14.0 per nm² at 2.32–2.92 Å, Si–Nb 9.3 per nm² at 2.46–3.07 Å, Co–Nb 4.7 per nm² at 2.57–3.12 Å, Co–Pd 7.5 per nm² at 2.70–3.04 Å", "structure": {"cell_A": [[0.0, 11.02, 0.0], [-9.71, -5.51, 0.0], [0.0, 0.0, 38.4]], "symbols": "Nb Pd Pd Pd Nb Pd Pd Pd Nb Pd Pd Pd Nb Pd Pd Pd Nb Pd Pd Pd Nb Pd Pd Pd Nb Pd Pd Pd Nb Pd Pd Pd Nb Pd Pd Pd Nb Pd Pd Pd Nb Pd Pd Pd Nb Pd Pd Pd Nb Pd Pd Pd Nb Pd Pd Pd Nb Pd Pd Pd Nb Pd Pd Pd Nb Pd Pd Pd Nb Pd Pd Pd Nb Pd Pd Pd Nb Pd Pd Pd Nb Pd Pd Pd Nb Pd Pd Pd Nb Pd Pd Pd Nb Pd Pd Pd Si Co Si Si Co Si Si Co Si Si Co Si Si Co Si Si Co Si Si Co Si Si Co Si Si Co Si Si Co Si Si Co Si Si Co Si Si Co Si Si Co Si Si Co Si Si Co Si Si Co Si Si Co Si Si Co Si Si Co Si Si Co Si Si Co Si Si Co Si Si Co Si Si Co Si Si Co Si Si Co Si Si Co Si Si Co Si Si Co Si Si Co Si Si Co Si Si Co Si Si Co Si Si Co Si Si Co Si", "substrate_atoms": 96, "positions_from_the_learned_potential_A": [[-2.93, 2.76, 7.48], [-2.96, 5.51, 7.25], [-0.57, 1.38, 7.32], [-0.57, 4.14, 7.32], [-1.42, -0.0, 9.48], [-1.38, 2.75, 9.57], [-3.82, 4.13, 9.59], [-3.83, 1.38, 9.59], [-4.69, 2.76, 11.83], [-4.69, 0.0, 11.83], [-2.26, 1.38, 11.83], [-2.26, 4.13, 11.83], [-3.18, -0.0, 14.06], [-3.17, 2.77, 14.1], [-0.72, 4.15, 14.1], [-0.73, 1.4, 14.04], [-1.59, 2.77, 16.31], [-1.62, 0.0, 16.2], [-4.04, 1.38, 16.37], [-4.03, 4.12, 16.42], [-4.61, 0.0, 19.05], [-4.97, 2.73, 18.68], [-2.45, 4.11, 18.74], [-2.36, 1.34, 18.47], [-2.93, 8.27, 7.48], [-2.96, 0.0, 7.25], [-0.57, 6.89, 7.32], [-0.57, 9.65, 7.32], [-1.42, 5.51, 9.48], [-1.38, 8.26, 9.57], [-3.82, -1.38, 9.59], [-3.83, 6.89, 9.59], [-4.69, 8.27, 11.83], [-4.69, 5.51, 11.83], [-2.26, 6.89, 11.83], [-2.26, 9.64, 11.83], [-3.17, 5.51, 14.1], [-3.17, 8.26, 14.09], [-0.73, 9.62, 14.04], [-0.72, 6.87, 14.1], [-1.59, 8.25, 16.31], [-1.64, 5.51, 16.4], [-4.03, 6.9, 16.42], [-4.04, -1.38, 16.37], [-4.98, 5.51, 18.7], [-4.97, -2.73, 18.68], [-2.36, 9.68, 18.47], [-2.45, 6.91, 18.74], [-7.79, -2.75, 7.48], [-7.81, 0.0, 7.25], [-5.42, 6.89, 7.32], [-5.42, -1.37, 7.32], [-6.27, 5.51, 9.48], [-6.23, -2.76, 9.57], [-8.68, -1.38, 9.59], [-8.68, -4.13, 9.59], [-9.55, -2.76, 11.83], [-9.55, 5.51, 11.83], [-7.12, 6.89, 11.83], [-7.12, -1.38, 11.83], [-8.0, 5.51, 14.03], [-8.0, -2.72, 14.06], [-5.59, -1.36, 14.13], [-5.58, 6.89, 14.12], [-6.44, -2.71, 16.38], [-6.47, 5.51, 16.34], [-8.86, -4.11, 16.22], [-8.85, -1.35, 16.37], [-0.05, 0.0, 18.33], [-0.02, 2.7, 18.51], [-7.4, -1.37, 18.86], [-7.39, -4.15, 18.51], [-7.79, 2.76, 7.48], [-7.81, 5.51, 7.25], [-5.42, 1.38, 7.32], [-5.42, 4.14, 7.32], [-6.27, -0.0, 9.48], [-6.23, 2.75, 9.57], [-8.68, 4.13, 9.59], [-8.68, 1.38, 9.59], [-9.55, 2.76, 11.83], [-9.55, -0.0, 11.83], [-7.12, 1.38, 11.83], [-7.12, 4.13, 11.83], [-7.98, -0.0, 14.13], [-8.0, 2.73, 14.06], [-5.58, 4.13, 14.12], [-5.59, 1.36, 14.12], [-6.44, 2.72, 16.38], [-6.44, 0.0, 16.58], [-8.85, 1.36, 16.37], [-8.86, 4.11, 16.22], [-0.08, 5.51, 18.58], [-0.02, 8.32, 18.51], [-7.39, 4.15, 18.51], [-7.39, 1.37, 18.86], [-4.23, 7.34, 31.15], [-5.32, 5.5, 30.51], [-3.18, 5.5, 29.7], [-5.32, 5.5, 28.2], [-3.18, 5.5, 27.4], [-4.27, 7.34, 26.61], [-3.18, 5.51, 25.11], [-4.28, 7.36, 24.35], [-5.35, 5.51, 23.59], [-4.29, 7.36, 22.11], [-5.3, 5.51, 21.28], [-3.16, 5.51, 20.65], [-4.23, -0.01, 31.15], [-5.32, -1.85, 30.51], [-3.18, 9.18, 29.7], [-5.32, -1.84, 28.2], [-3.18, 9.18, 27.4], [-4.27, -0.01, 26.61], [-3.17, 9.2, 25.11], [-4.28, -0.0, 24.27], [-5.38, -1.84, 23.51], [-4.26, -0.0, 22.01], [-5.38, -1.82, 21.19], [-3.26, 9.05, 20.52], [-4.23, 3.67, 31.15], [-5.32, 1.83, 30.51], [-3.18, 1.83, 29.7], [-5.32, 1.83, 28.2], [-3.18, 1.83, 27.4], [-4.27, 3.67, 26.61], [-3.17, 1.81, 25.11], [-4.28, 3.65, 24.35], [-5.38, 1.83, 23.51], [-4.29, 3.66, 22.11], [-5.38, 1.82, 21.19], [-3.26, 1.97, 20.52], [-1.0, 9.18, 31.15], [-2.09, 7.34, 30.51], [-9.65, 1.83, 29.7], [-2.08, 7.34, 28.2], [-9.65, 1.83, 27.4], [-1.03, 9.18, 26.61], [-9.66, 1.86, 25.11], [-1.03, 9.22, 24.29], [-2.13, 7.35, 23.6], [-1.05, 9.2, 22.03], [-2.13, 7.35, 21.36], [-0.04, 7.36, 20.62], [-1.0, 1.83, 31.15], [-2.09, -0.01, 30.51], [-9.65, 5.5, 29.7], [-2.08, -0.01, 28.2], [-9.65, 5.5, 27.4], [-1.03, 1.83, 26.61], [-9.63, 5.51, 25.12], [-1.03, 1.79, 24.29], [-2.15, -0.0, 23.46], [-1.05, 1.81, 22.03], [-2.2, -0.0, 21.04], [-9.69, 5.51, 20.77], [-1.0, 5.5, 31.15], [-2.09, 3.66, 30.51], [-9.65, -1.85, 29.7], [-2.08, 3.67, 28.2], [-9.65, -1.84, 27.4], [-1.03, 5.5, 26.61], [-9.66, -1.86, 25.11], [-1.02, 5.51, 24.34], [-2.13, 3.66, 23.6], [-1.03, 5.51, 22.1], [-2.13, 3.67, 21.37], [-0.04, 3.66, 20.61], [-7.47, 5.5, 31.15], [-8.56, 3.66, 30.51], [-6.41, 3.67, 29.7], [-8.56, 3.67, 28.2], [-6.41, 3.67, 27.4], [-7.51, 5.5, 26.61], [-6.43, 3.66, 25.11], [-7.51, 5.51, 24.3], [-8.6, 3.68, 23.5], [-7.45, 5.51, 22.04], [-8.56, 3.67, 21.16], [-6.35, 3.71, 20.54], [-7.47, -1.84, 31.15], [-8.56, -3.68, 30.51], [-6.41, 7.34, 29.7], [-8.56, -3.68, 28.2], [-6.41, 7.34, 27.4], [-7.51, -1.84, 26.61], [-6.43, 7.35, 25.11], [-7.53, -1.84, 24.29], [-8.6, -3.69, 23.49], [-7.53, -1.85, 22.03], [-8.56, -3.68, 21.15], [-6.35, 7.3, 20.54], [-7.47, 1.83, 31.15], [-8.56, -0.01, 30.51], [-6.41, -0.01, 29.7], [-8.56, -0.01, 28.2], [-6.41, -0.01, 27.4], [-7.51, 1.83, 26.61], [-6.42, -0.0, 25.1], [-7.53, 1.83, 24.29], [-8.61, -0.0, 23.51], [-7.53, 1.85, 22.02], [-8.66, -0.0, 21.09], [-6.52, -0.0, 20.69]], "relaxed_positions_A": [[-2.93, 2.76, 7.48], [-2.96, 5.51, 7.25], [-0.57, 1.38, 7.32], [-0.57, 4.14, 7.32], [-1.42, -0.0, 9.48], [-1.38, 2.75, 9.57], [-3.82, 4.13, 9.59], [-3.83, 1.38, 9.59], [-4.69, 2.76, 11.83], [-4.69, 0.0, 11.83], [-2.26, 1.38, 11.83], [-2.26, 4.13, 11.83], [-3.15, -0.0, 14.07], [-3.15, 2.76, 14.11], [-0.71, 4.15, 14.09], [-0.71, 1.4, 14.04], [-1.56, 2.78, 16.32], [-1.59, 0.01, 16.22], [-4.01, 1.38, 16.4], [-3.98, 4.13, 16.45], [-4.59, 0.0, 19.03], [-4.91, 2.76, 18.71], [-2.36, 4.13, 18.78], [-2.32, 1.36, 18.5], [-2.93, 8.27, 7.48], [-2.96, 0.0, 7.25], [-0.57, 6.89, 7.32], [-0.57, 9.65, 7.32], [-1.42, 5.51, 9.48], [-1.38, 8.26, 9.57], [-3.82, -1.38, 9.59], [-3.83, 6.89, 9.59], [-4.69, 8.27, 11.83], [-4.69, 5.51, 11.83], [-2.26, 6.89, 11.83], [-2.26, 9.64, 11.83], [-3.14, 5.51, 14.11], [-3.15, 8.26, 14.1], [-0.71, 9.62, 14.04], [-0.7, 6.88, 14.1], [-1.56, 8.24, 16.32], [-1.59, 5.51, 16.42], [-3.98, 6.89, 16.44], [-4.0, -1.37, 16.4], [-4.96, 5.52, 18.74], [-4.92, -2.75, 18.71], [-2.31, 9.67, 18.5], [-2.36, 6.9, 18.78], [-7.79, -2.75, 7.48], [-7.81, 0.0, 7.25], [-5.42, 6.89, 7.32], [-5.42, -1.37, 7.32], [-6.27, 5.51, 9.48], [-6.23, -2.76, 9.57], [-8.68, -1.38, 9.59], [-8.68, -4.13, 9.59], [-9.55, -2.76, 11.83], [-9.55, 5.51, 11.83], [-7.12, 6.89, 11.83], [-7.12, -1.38, 11.83], [-7.97, 5.51, 14.04], [-7.98, -2.73, 14.06], [-5.56, -1.37, 14.12], [-5.55, 6.89, 14.11], [-6.38, -2.73, 16.36], [-6.44, 5.51, 16.33], [-8.85, -4.11, 16.23], [-8.81, -1.35, 16.34], [0.01, 0.0, 18.36], [0.04, 2.72, 18.51], [-7.31, -1.37, 18.77], [-7.34, -4.12, 18.49], [-7.79, 2.76, 7.48], [-7.81, 5.51, 7.25], [-5.42, 1.38, 7.32], [-5.42, 4.14, 7.32], [-6.27, -0.0, 9.48], [-6.23, 2.75, 9.57], [-8.68, 4.13, 9.59], [-8.68, 1.38, 9.59], [-9.55, 2.76, 11.83], [-9.55, 0.0, 11.83], [-7.12, 1.38, 11.83], [-7.12, 4.13, 11.83], [-7.95, -0.0, 14.11], [-7.97, 2.74, 14.06], [-5.55, 4.13, 14.11], [-5.56, 1.37, 14.12], [-6.38, 2.72, 16.36], [-6.4, 0.0, 16.52], [-8.81, 1.36, 16.34], [-8.85, 4.12, 16.23], [0.02, 5.52, 18.57], [0.05, 8.31, 18.51], [-7.33, 4.13, 18.49], [-7.3, 1.38, 18.77], [-4.27, 7.35, 31.21], [-5.36, 5.51, 30.57], [-3.21, 5.51, 29.76], [-5.35, 5.51, 28.27], [-3.21, 5.51, 27.47], [-4.3, 7.35, 26.67], [-3.22, 5.5, 25.17], [-4.32, 7.36, 24.39], [-5.38, 5.5, 23.63], [-4.33, 7.37, 22.13], [-5.33, 5.51, 21.28], [-3.17, 5.51, 20.69], [-4.27, 0.0, 31.21], [-5.36, -1.84, 30.57], [-3.21, 9.18, 29.76], [-5.35, -1.83, 28.27], [-3.21, 9.19, 27.47], [-4.3, 0.0, 26.67], [-3.21, 9.19, 25.17], [-4.3, -0.01, 24.33], [-5.41, -1.84, 23.56], [-4.3, 0.0, 22.08], [-5.4, -1.8, 21.2], [-3.26, 9.05, 20.54], [-4.27, 3.68, 31.21], [-5.36, 1.84, 30.57], [-3.21, 1.84, 29.76], [-5.35, 1.84, 28.27], [-3.21, 1.84, 27.47], [-4.3, 3.68, 26.67], [-3.21, 1.81, 25.17], [-4.32, 3.64, 24.39], [-5.41, 1.82, 23.55], [-4.33, 3.65, 22.13], [-5.4, 1.8, 21.19], [-3.26, 1.96, 20.55], [-1.03, 9.19, 31.21], [-2.12, 7.35, 30.57], [-9.68, 1.84, 29.76], [-2.11, 7.35, 28.27], [-9.68, 1.84, 27.47], [-1.06, 9.19, 26.67], [-9.68, 1.85, 25.17], [-1.06, 9.2, 24.35], [-2.16, 7.35, 23.68], [-1.09, 9.2, 22.09], [-2.18, 7.35, 21.44], [-0.12, 7.38, 20.63], [-1.03, 1.84, 31.21], [-2.12, -0.0, 30.57], [-9.68, 5.51, 29.76], [-2.11, 0.0, 28.27], [-9.68, 5.51, 27.47], [-1.06, 1.84, 26.67], [-9.67, 5.5, 25.18], [-1.06, 1.8, 24.35], [-2.17, -0.01, 23.53], [-1.09, 1.82, 22.09], [-2.24, -0.0, 21.08], [-9.71, 5.51, 20.82], [-1.03, 5.51, 31.21], [-2.12, 3.67, 30.57], [-9.68, -1.84, 29.76], [-2.11, 3.68, 28.27], [-9.68, -1.83, 27.47], [-1.06, 5.51, 26.67], [-9.68, -1.86, 25.17], [-1.05, 5.5, 24.39], [-2.16, 3.66, 23.68], [-1.07, 5.51, 22.15], [-2.18, 3.67, 21.43], [-0.12, 3.65, 20.63], [-7.5, 5.51, 31.21], [-8.59, 3.67, 30.57], [-6.45, 3.67, 29.76], [-8.59, 3.68, 28.27], [-6.44, 3.68, 27.47], [-7.54, 5.51, 26.67], [-6.47, 3.66, 25.16], [-7.54, 5.5, 24.36], [-8.63, 3.67, 23.57], [-7.49, 5.51, 22.09], [-8.6, 3.66, 21.24], [-6.42, 3.69, 20.58], [-7.5, -1.83, 31.21], [-8.59, -3.67, 30.57], [-6.45, 7.35, 29.76], [-8.59, -3.67, 28.27], [-6.44, 7.35, 27.47], [-7.54, -1.83, 26.67], [-6.47, 7.35, 25.16], [-7.55, -1.84, 24.35], [-8.63, -3.68, 23.57], [-7.56, -1.84, 22.08], [-8.6, -3.66, 21.24], [-6.42, 7.33, 20.58], [-7.5, 1.84, 31.21], [-8.59, -0.0, 30.57], [-6.45, 0.0, 29.76], [-8.59, 0.0, 28.27], [-6.44, 0.0, 27.47], [-7.54, 1.84, 26.67], [-6.44, -0.01, 25.16], [-7.55, 1.82, 24.35], [-8.64, -0.01, 23.56], [-7.56, 1.84, 22.08], [-8.7, 0.0, 21.1], [-6.57, 0.0, 20.66]], "largest_force_eV_per_A": 0.03}, "run_times": ["structure search with the learned potential PET-MAD and D3 (204 atoms): 327 s on 16 vCPUs (AMD EPYC).", "r²SCAN+rVV10 relaxation of a slab in our DFT code, 3 runs (96 to 204 atoms): 46 to 548 s each on 16 vCPUs (AMD EPYC).", "r²SCAN+rVV10 single point of a slab in our DFT code (204 atoms): 399 s on 60 vCPUs (Intel Xeon).", "r²SCAN+rVV10 single point of a slab in our DFT code, 2 runs (96 to 108 atoms): 66 to 177 s each on 16 vCPUs (AMD EPYC)."]}